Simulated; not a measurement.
{"formula": "BaPd", "space_group": "Cmcm", "property": "orbital make-up of the electronic states", "method": {"name": "r²SCAN, with Löwdin's projections of the states", "program": "our DFT code", "known_error": "In our tests on 61 crystals, our DFT code and VASP agreed within 0.05 eV on a centre and 1 point on a share nine times in ten, but another choice of orbitals often changes a share by 10 to 60% of itself, and typically moves a centre by 0.1 eV, or by 0.3 for an early metal's d and 0.7 for a metal's p."}, "notes": ["Our DFT code projects the states on free atoms' orbitals, made orthogonal by Löwdin's method, and our own script averages over energy, so counts and shares are approximate.", "A shell's centre is the mean energy of the middle 80% of its filled states, over all its element's atoms, and its marks are the means around their 10% and 90% points. Its count includes its share of the bonds, so a formally empty shell has one too.", "Energies are from the Fermi level, and states are counted down to −12 eV, or −17 for Ba 5p. A shell may have gaps between its marks, so its centre is a mean and needn't be a level. Weight in a distant band can pull a mark far out, and the centre too.", "Densities of states are of both spins, and are converged to about 5%, except beside narrow peaks and in dips. Those at the Fermi level are averaged over about 0.1 eV, so beside a steep edge they take in its tail.", "The rest of the states lies in shells that aren't named, such as most elements' outer s, or in no orbital, as between the atoms. Most metals' empty p shells aren't projected on, so their neighbours' counts and shares take in part of that weight.", "The empty d shell of Ba is projected on for the shares, and not for the counts.", "The d shell of Ba is wide enough to take in part of the neighbours' states, so its weight at the Fermi level can be too high.", "These states are calculated without spin–orbit coupling, which would split Ba 5p.", "The remaining notes are on the crystal's structure and ground state.", "A real form can lie above another if it is made at high pressure or temperature. DFT can also misrank two forms, as r²SCAN puts rutile above anatase, and hcp Co above bcc."], "caution": "The crystal's structure or ground state is in some doubt; see the notes after the results.", "values": {"filled_shells": {"Ba 5p": {"electrons_per_atom": 6.0, "centre_eV": -13.69, "lower_mark_eV": -14.0, "upper_mark_eV": -13.4}, "Pd 4d": {"electrons_per_atom": 9.7, "centre_eV": -2.33, "lower_mark_eV": -3.0, "upper_mark_eV": -1.5}}, "states_at_the_fermi_level_per_eV_per_atom": 0.14, "mean_states_per_eV_per_atom_in_ranges_from_the_fermi_level": {"−1.5 to 0 eV": 0.67, "−0.3 to 0 eV": 0.34, "0 to 0.3 eV": 0.1, "0 to 1.5 eV": 0.56}, "shares_at_the_fermi_level_percent": {"Ba 5d": 46, "Pd 4d": 18, "the rest": 36}, "states_at_the_fermi_level_per_eV_per_atom_of_its_element": {"Ba 5d": 0.13, "Pd 4d": 0.05}}, "structure": {"cell": {"a": 4.426, "b": 11.828, "c": 4.68}, "sites": [["Ba", "4c", 0, 0.1376, 0.25], ["Pd", "4c", 0, 0.431, 0.25]], "relaxed_in": "r²SCAN", "starting_structure": "a calculated one from the Materials Project"}, "ground_state": {"method": "r²SCAN", "program": "our DFT code", "energy_above_hull_meV_per_atom": 9, "magnetic_order": "none"}, "notes_on_the_results": {"notes": ["Within 1.5 eV of the Fermi level the density of states, per eV and atom and averaged over about 0.1 eV, is highest (1.36) at −1.40 eV. Within 1.5 eV of the Fermi level it is lowest (0.083) at +0.10 eV.", "The remaining notes are on the crystal's structure and ground state.", "The crystal lies 9 meV per atom above another structure of this formula, one from the Materials Project in space group P6_3/mmc."]}, "run_times": {"this_property": ["Our DFT code, r²SCAN single point with density of states, 2 runs (4 atoms, 648 k-points, 3,584-point k-mesh for the density of states): 12 to 17 s each on 16 vCPUs (AMD EPYC).", "Of these, the runs added for the analysis of the shells used 3.2 vCPU-minutes.", "Of these, the runs added for the analysis of the Fermi level used 4.5 vCPU-minutes."]}}